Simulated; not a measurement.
{"formula": "KBe2B2O4(BO3)", "space_group": "Pmn2_1", "property": "refractive index and optical absorption", "method": {"name": "r²SCAN by independent particles, moved to HSE06's gap, without excitons, local fields, phonons or spin–orbit coupling", "program": "dft", "known_error": "In our tests on 54 crystals with direct gaps over 1.2 eV, it missed the refractive index measured below the gap by 3% on average, while Abbe numbers were about a quarter too high, and absorption near the edge was often only half the measured."}, "notes": ["The onsets share the error of HSE06's gap. In our tests on 19 crystals other than halides to which it gave over 6 eV, HSE06 missed the measured gap, mostly an edge of absorption, by 0.65 eV on average, and was usually too narrow.", "The remaining notes are on the crystal's structure and ground state.", "A real form can lie above another if it is made at high pressure or temperature. DFT can also misrank two forms, as r²SCAN puts rutile above anatase, and hcp Co above bcc.", "The gap in r²SCAN is typically 20 to 30% too narrow, by our tests."], "values": {"refractive_index_at_long_wavelengths": 1.53, "electronic_permittivity": 2.35, "refractive_index_at_589_nm": 1.54, "refractive_index_at_589_nm_by_polarisation": {"along a": 1.56, "along b": 1.55, "along c": 1.52}, "birefringence_at_long_wavelengths": 0.034, "birefringence_at_589_nm": 0.035, "abbe_number": 81, "onset_of_direct_absorption_at_1_per_μm_eV": 7.11, "onset_above_band_gap_eV": 0.39, "onset_of_direct_absorption_at_10_per_μm_eV": 8.6, "direct_absorption_at_589_nm_per_μm": 0, "efficiency_of_an_ideal_solar_cell_0.5_μm_thick_by_direct_absorption_percent": 0.0}, "structure": {"cell": {"a": 7.633, "b": 17.46, "c": 4.373}, "sites": [["K", "2a", 0, 0.135, 0], ["K", "2a", 0, 0.6453, 0.3925], ["Be", "4b", 0.1759, 0.4628, 0.2904], ["Be", "4b", 0.189, 0.9582, 0.9834], ["B", "2a", 0, 0.4908, 0.7978], ["B", "2a", 0, 0.9794, 0.4867], ["B", "4b", 0.1601, 0.8146, 0.0487], ["B", "4b", 0.1657, 0.3069, 0.3948], ["O", "2a", 0, 0.2751, 0.4345], ["O", "2a", 0, 0.492, 0.1102], ["O", "2a", 0, 0.8296, 0.1914], ["O", "2a", 0, 0.9726, 0.8], ["O", "4b", 0.1556, 0.4921, 0.6429], ["O", "4b", 0.1575, 0.9859, 0.3358], ["O", "4b", 0.1954, 0.7378, 0.001], ["O", "4b", 0.2054, 0.3739, 0.272], ["O", "4b", 0.236, 0.1276, 0.467]], "relaxed_in": "r²SCAN", "starting_structure": "a measured one from the Crystallography Open Database"}, "ground_state": {"method": "r²SCAN", "program": "dft", "energy_above_hull_meV_per_atom": 23, "magnetic_order": "none"}, "notes_on_the_results": {"notes": ["Every transition is moved up by 1.19 eV, which makes the least direct gap 6.78 eV, as in HSE06. The band gap in HSE06 is 6.72 eV, and without phonons nothing is absorbed between the two.", "The transition across r²SCAN's least direct gap, at Γ, is forbidden or nearly so: its Kane energy 2|p|²/m is under 0.01 eV. The first transition at that point whose mean Kane energy is 1 eV or more lies 1.94 eV higher.", "Direct absorption that is under 1 per μm, but can still matter in a thick piece, begins at the least direct gap of 6.78 eV.", "Some polarisation reaches 1 per μm at 6.88 eV, and at 7.84 eV all of them do, a spread of 0.96 eV. By axis, it is first reached at 6.88 eV along a, 7.84 eV along b and 7.50 eV along c.", "Up to 14 eV, the mean ε₂, smoothed by 0.1 eV, has peaks of 1.8 at 9.8 eV and 1.9 at 12.3 eV.", "The remaining notes are on the crystal's structure and ground state.", "Another structure of this formula, a measured one (COD 4102582) in space group C2/c, lies 14 meV per atom below the crystal."]}, "run_times": {"this_property": ["HSE06 single point with band energies (52 atoms, 18 k-points, bands at 7 k-points): 44 s on 32 vCPUs (AMD EPYC).", "r²SCAN single point with independent-particle optics (52 atoms, 30 k-points, 271 bands, k·p interpolation between the k-points): 53 s on 16 vCPUs (AMD EPYC).", "r²SCAN single point with independent-particle optics (52 atoms, 30 k-points, 1 k-point for the optics, 96 empty bands): 33 s on 16 vCPUs (AMD EPYC).", "Together these used 46 vCPU-minutes."]}}